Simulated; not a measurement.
{"formula": "Sb2(SO4)3", "space_group": "R-3c", "property": "lattice thermal conductivity", "of": {"temperature_K": 300}, "method": {"name": "harmonic phonons by finite displacements in r²SCAN", "program": "Our DFT code for the forces and phonopy 4.13 for the interpolation, with our own scripts for the force constants and sums", "known_error": "In our tests of r²SCAN, 11 of 136 crystals with a measured structure had an imaginary mode, and in 7 crystals whose lowest mode was at 20i to 73i cm⁻¹, VASP's lay within 9 cm⁻¹ of it."}, "notes": ["Wavevectors q are in the reciprocal axes of the conventional cell.", "The values leave out spin–orbit coupling.", "The remaining notes are on the crystal's structure and ground state.", "The gap in r²SCAN is typically 20 to 30% too narrow, by our tests.", "With spin–orbit coupling a gap in r²SCAN is usually too narrow, so it needn't be nearer the real one than the gap without."], "caution": "Some of these results are doubtful; see the notes after them.", "values": {"conductivity_W_per_m_K": null}, "structure": {"cell": {"a": 9.269, "c": 20.336}, "sites": [["Sb", "12c", 0, 0, 0.1477], ["S", "18e", 0.3459, 0, 0.25], ["O", "36f", 0.0007, 0.2634, 0.1896], ["O", "36f", 0.0364, 0.1832, 0.5815]], "relaxed_in": "r²SCAN", "starting_structure": "a calculated one from the Alexandria database"}, "ground_state": {"method": "r²SCAN", "program": "our DFT code", "energy_above_hull_meV_per_atom": 18, "magnetic_order": "none"}, "notes_on_the_results": {"notes": ["No conductivity was calculated, since the Boltzmann equation needs every phonon to be real.", "There are imaginary modes at 3 of the 4 wavevectors that were calculated. The lowest calculated mode is 31i cm⁻¹ at q = (0, 1/2, 1). It has 49% of its kinetic energy on O, 37% on Sb and 14% on S. O moves furthest. So the crystal would distort at 0 K, unless zero-point motion prevents it. Heat can make such a structure stable, which harmonic phonons can't show.", "The remaining notes are on the crystal's structure and ground state.", "The crystal lies 18 meV per atom above another structure of this formula, one from OQMD in space group P2_1/c."]}, "run_times": {"this_property": ["Our DFT code, r²SCAN single point (34 atoms, 32 k-points): 20 s on 4 vCPUs (Intel Xeon).", "Our DFT code, r²SCAN single point, 81 runs: from 11 s (34 atoms, 32 k-points) to 68 s (68 atoms, 16 k-points) on 16 vCPUs, summing to 48 min.", "Our DFT code, r²SCAN DFPT permittivity and Born charges with their ground state (34 atoms, 3×3×3 k-mesh, further k-points of its own for the field's response): 29 s on 16 vCPUs (Intel Xeon).", "phonopy, phonon spectrum and thermal properties from given force constants (34 atoms): 14 s on 4 vCPUs (Intel Xeon).", "phonopy, phonon density of states from given force constants (34 atoms): 3 s on 4 vCPUs (Intel Xeon).", "Together these used 13 vCPU-hours."]}}